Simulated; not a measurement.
{"formula": "Sr2MgAu3Zn4", "space_group": "P-4m2", "property": "plasma frequency and Fermi velocity", "method": {"name": "r²SCAN", "program": "The DFT code and BoltzTraP2 26.3.1", "known_error": "In our tests on 28 metals, its plasma frequencies missed the measured ones by 13% in the median and were mostly too high, most of all in the magnets Fe and FeSn, at 1.7 and 2.6 times the measured."}, "notes": ["BoltzTraP2 interpolated the bands from 252 irreducible k-points. The sums over the Fermi surface are at 300 K, without spin–orbit coupling. The plasma frequency is Drude's, unscreened. All electrons are taken to have one mean free path λ, which isn't calculated. Correlations that make electrons heavier are left out."], "values": {"plasma_frequency_eV": 5.1, "rms_fermi_velocity_1e5_m_per_s": 6.59, "resistivity_times_mean_free_path_1e-16_ohm_m2": 13.5, "lowest_plasma_frequency_eV": 3.56, "highest_plasma_frequency_eV": 5.72, "resistivity_times_mean_free_path_along_best_axis_1e-16_ohm_m2": 10.7, "resistivity_times_mean_free_path_along_worst_axis_1e-16_ohm_m2": 28.4}, "structure": {"cell": {"a": 4.279, "c": 11.679}, "sites": [["Sr", "2g", 0, 0.5, 0.2597], ["Mg", "1a", 0, 0, 0], ["Au", "1b", 0.5, 0.5, 0], ["Au", "2g", 0, 0.5, 0.6326], ["Zn", "1c", 0.5, 0.5, 0.5], ["Zn", "1d", 0, 0, 0.5], ["Zn", "2g", 0, 0.5, 0.8566]], "relaxed_in": "r²SCAN", "starting_structure": "a calculated one from the Alexandria database"}, "ground_state": {"method": "r²SCAN", "program": "dft", "energy_above_hull_meV_per_atom": 51, "magnetic_order": "none"}, "notes_on_the_results": {"notes": ["The plasma frequency is 5.72 eV in the ab plane and 3.56 along c, with a root mean square of 5.10. On their own k-mesh, these sums have 0.49 states per eV and atom at the Fermi level.", "The resistivity times λ is 10.7 × 10⁻¹⁶ Ω m² in the ab plane and 28.4 along c, with a harmonic mean of 13.5."]}, "run_times": {"this_property": ["r²SCAN single point with band energies (10 atoms, 200 k-points, bands at 45 k-points): 30 s on 4 vCPUs (AMD EPYC).", "r²SCAN single point with band energies, 4 runs (10 atoms, 200 k-points): from 15 s (bands at 105 k-points) to 39 s (bands at 320 k-points) on 16 vCPUs (AMD EPYC), summing to 1.8 min.", "BoltzTraP2, band interpolation and Boltzmann transport, 3 runs (10 atoms, 9 bands): from 9 s (105 irreducible k-points) to 10 s (45 irreducible k-points) on 4 vCPUs (AMD EPYC), summing to 28 s.", "Together these used 33 vCPU-minutes."]}}